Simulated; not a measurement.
{"formula": "Hg4TeSe2S", "space_group": "I-42m", "property": "electric field gradients and quadrupole couplings", "method": {"name": "r²SCAN+rVV10", "program": "dft", "known_error": "These runs use's own PAW data, which differ from the ground state's."}, "notes": ["The gradients are for atoms at rest. Vzz is the tensor's principal value of largest size. A coupling is the size of eQVzz/h, for the isotope's tabulated quadrupole moment Q (Stone, IAEA, INDC(NDS)-0833, 2021).", "Spin–orbit coupling is left out, which can move the gradients at and beside Hg and Te. In our tests it moved some heavy elements' by next to nothing, and Bi's in Bi₂Se₃ by over half.", "We haven't compared a gradient at Hg with measurement, so the known error doesn't cover it."], "caution": "Some of these results are doubtful; see the notes after them.", "structure": {"cell": {"a": 6.181, "c": 12.323}, "sites": [["Hg", "8i", 0.2331, 0.2331, 0.374], ["Te", "2a", 0, 0, 0], ["Se", "4d", 0, 0.5, 0.25], ["S", "2b", 0, 0, 0.5]], "relaxed_in": "r²SCAN+rVV10", "starting_structure": "a calculated one from the Alexandria database"}, "values": {"sites": {"Hg": {"Vzz_1e21_V_per_m2": -3.64, "asymmetry": 0.56, "Vzz_axis": "towards a neighbouring S", "isotope": "201Hg", "quadrupole_coupling_size_MHz": 34.1, "highest_NQR_line_MHz": 17.9}, "Te": {"Vzz_1e21_V_per_m2": -2.92, "asymmetry": 0.0}, "Se": {"Vzz_1e21_V_per_m2": -1.14, "asymmetry": 0.0}, "S": {"Vzz_1e21_V_per_m2": 2.0, "asymmetry": 0.0, "isotope": "33S", "quadrupole_coupling_size_MHz": 3.35, "highest_NQR_line_MHz": 1.67}}}, "ground_state": {"method": "r²SCAN+rVV10", "program": "dft", "energy_above_hull_meV_per_atom": 30, "magnetic_order": "none"}, "notes_on_the_results": {"notes": ["At Te, Se and S, a coarser mesh of k-points may change the gradient by up to a quarter, or by 0.04 × 10²¹ V/m² where it is small.", "The remaining notes are on the crystal's structure and ground state.", "The ground state's bands, in r²SCAN+rVV10, touch or overlap only slightly, and that functional can close a real gap."]}, "run_times": {"this_property": ["r²SCAN+rVV10 single point with electric field gradients (8 atoms, 2,025 k-points): 3.5 min on 4 vCPUs (Intel Xeon).", "r²SCAN+rVV10 single point with electric field gradients on a coarser k-mesh as a check (8 atoms, 864 k-points): 1.7 min on 4 vCPUs (Intel Xeon).", "Together these used 21 vCPU-minutes."]}}